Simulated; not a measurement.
{"formula": "V3Zn4", "space_group": "P2_1/m", "property": "magnetic moments under pressure", "method": {"name": "r²SCAN, from cells of slightly less and more volume with the shape and atoms relaxed, at 0 K", "program": "dft", "known_error": "In our tests of r²SCAN on three strongly magnetic metals, the net moment's fall with pressure was within 12% of the measured one in two of them, but three times too small in YFe₂, and in 29 crystals whose d ln m/d ln V was 1 or more, another meta-GGA found no magnetic order in half, and typically differed by a factor of two in the rest."}, "notes": ["The remaining notes are on the crystal's structure and ground state.", "r²SCAN can give a metal moments that are too large, or that the real one lacks, and can choose the wrong order."], "structure": {"cell": {"a": 6.572, "b": 4.102, "c": 7.626, "beta": 109.04}, "sites": [["V", "2e", -0.0001, 0.25, 0.2253], ["V", "2e", 0.1481, 0.25, 0.9614], ["V", "2e", 0.7389, 0.25, 0.8413], ["Zn", "2e", 0.2829, 0.25, 0.665], ["Zn", "2e", 0.4304, 0.25, 0.3941], ["Zn", "2e", 0.5732, 0.25, 0.1178], ["Zn", "2e", 0.8722, 0.25, 0.5424]], "relaxed_in": "r²SCAN", "starting_structure": "a calculated one from the Open Quantum Materials Database"}, "values": {"log_moment_slope_with_log_volume": 2.91, "hydrostatic_bulk_modulus_GPa": 114}, "ground_state": {"method": "r²SCAN", "program": "dft", "energy_above_hull_meV_per_atom": 93, "magnetic_order": "ferrimagnetic", "kind_of_order_is_decided_in_this_method": false}, "notes_on_the_results": {"notes": ["With 2% less and more volume (steps of 0.02 in ln V), and the shape and atoms relaxed, in the same magnetic order, the pressure changes by +2.40 and −2.17 GPa, which is a bulk modulus of 114 GPa. Each 1% of volume changes a by 0.31%, b by 0.33% and c by 0.34%, and the angles too.", "The integral of the spin density's size, which is 0.54 μB per atom, changes by −5.99% when squeezed and by +5.66% when stretched, so d ln m/d ln V is 2.91. The net moment changes by −0.010 and +0.009 μB per formula unit."]}, "run_times": {"this_property": ["r²SCAN relaxation in a fixed cell, 7 runs (14 atoms, 480 k-points, spin-polarised): from 41 s (2 steps) to 82 s (4 steps) on 16 vCPUs (AMD EPYC), summing to 7.7 min."]}}